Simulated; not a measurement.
{"formula": "CrRhPt2", "space_group": "P4/mmm", "property": "optical response and colour of a metal", "method": {"name": "r²SCAN", "program": "dft", "known_error": "In our tests on 21 metals, its reflectance near 633 nm missed the measured one by 4 percentage points in the median, but by 19 to 28 in copper, TiN and AuAl₂, and in an earlier test by 38 in VN."}, "notes": ["The spectrum is that of independent particles, without local fields or spin–orbit coupling. The free electrons' damping isn't calculated, but taken as 0.1 eV. The transitions between bands are smeared by 0.1 eV, and their lifetimes, which would smooth peaks and dips, are left out.", "A reflectance is a flat surface's at normal incidence, and the colour is that of its mirror reflection in daylight. They and ε are means over polarisations. The film is free-standing and has that mean ε, and the sunlight is AM1.5G. The sphere is far smaller than the wavelength, and a value for a range is a mean over photon energy. The dip is the lowest clear local minimum from 390 to 750 nm, and its place is only rough.", "These are the figures of the magnetic order that is given, and can change much with that order. The plasma energy and colour can be far off if the moments are false.", "The lowest plasmon is taken as the first energy at which ε₁ rises through zero with an ε₂ under 2, or under 5 if that zero is sharp. The strongest peak of energy loss can lie far higher. Over 8 eV ε₁ often grazes zero, so the plasmon can be many eV wide, and another zero could have counted. Its energy hasn't been tested against measurement.", "The remaining notes are on the crystal's structure and ground state.", "r²SCAN puts the magnetic metals Cr, Fe and Co too low in energy beside many of their compounds, so one that has been made can seem unstable, most of all where that element is among its competing phases.", "r²SCAN can give a metal moments that are too large, or that the real one lacks, and can choose the wrong order."], "caution": "The crystal's structure or ground state is in some doubt; see the notes after the results.", "values": {"unscreened_plasma_energy_of_free_electrons_eV": 6.61, "least_unscreened_plasma_energy_over_polarisations_eV": 6.52, "polarisation_of_plasmon_and_onset": "none, as they are those of the mean ε", "lowest_plasmon_eV": 22.2, "interband_onset_eV": null, "reflectance_percent": {"450 nm": 70, "550 nm": 63, "633 nm": 63, "650 nm": 64}, "permittivity_at_633_nm": {"ε1": -5.5, "ε2": 28}, "dip_in_reflectance": {"wavelength_nm": 600, "reflectance_percent": 61}, "interband_ε2": {"0.5 eV": 55, "0.75 eV": 44, "1 eV": 39, "1.25 eV": 36, "1.5 eV": 33, "2 eV": 27, "3 eV": 20, "5 eV": 5.7}, "plasmonic_quality_−ε1/ε2_at_633_nm": 0.2, "colour_CIELAB": {"L*": 83, "a*": 1, "b*": -5, "C*": 6}, "sunlight_absorbed_by_an_opaque_piece_percent": 30, "daylight_through_a_10_nm_film_percent": 13, "width_of_hyperbolic_range_eV": 0.0, "absorption_of_a_small_sphere_in_water_um2_per_um3": {"400 to 700 nm": 8.8, "700 to 1350 nm": 3.6}, "mean_interband_ε2_from_800_to_2500_nm": 40}, "structure": {"cell": {"a": 3.851, "c": 3.866}, "sites": [["Cr", "1a", 0, 0, 0], ["Rh", "1c", 0.5, 0.5, 0], ["Pt", "2e", 0, 0.5, 0.5]], "relaxed_in": "r²SCAN", "starting_structure": "a calculated one from the Open Quantum Materials Database"}, "ground_state": {"method": "r²SCAN", "program": "dft", "energy_above_hull_meV_per_atom": 22, "magnetic_order": "ferromagnetic", "kind_of_order_is_decided_in_this_method": false}, "notes_on_the_results": {"notes": ["The DFT code found the electrons' ground state again for the spectrum, with its own PAW datasets, at the structure that an earlier build had relaxed. The spectrum's ε₁ includes, at each photon energy, the part from the empty bands above those that are summed, and from the atoms' cores where their datasets allow that.", "The free electrons' plasma energy is 6.61 eV (6.5 across c and 6.8 along c). The mean ε₁ first rises through zero at 8.95 eV, but with an ε₂ of 2.9 that is too damped to count as a plasmon. With such a loss a zero counts only if its width is under a fifth of its energy, and this one's width is more than that energy. The lowest zero that is sharp, or has little loss, is the plasmon at 22.20 eV.", "The mean ε₂ of the transitions between bands is already over 1 at 0.3 eV, the lowest energy that is looked at, so no onset is given. A clear window, in which it stays under 1 just above the plasmon, is looked for only where the plasmon lies under 5 eV.", "The absorption of a small sphere of it in water has no strong, clear peak between 0.5 and 5 eV, but rises to 78 μm² per μm³ by 5 eV. The sphere's plasmon needs ε₁ near −3.5 and a small ε₂.", "The remaining notes are on the crystal's structure and ground state.", "The magnetic order is undecided, since the states that were compared may fill their orbitals differently."]}, "run_times": {"this_property": ["r²SCAN single point with independent-particle optics (4 atoms, 3,456 k-points, 39 empty bands, k·p interpolation between the k-points, spin-polarised): 1.7 min on 16 vCPUs (Intel Xeon)."]}}